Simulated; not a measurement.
{"formula": "BaMg3(CO3)4", "space_group": "R32", "property": "point defect", "of": {"defect": "Nd on Ba's site"}, "method": {"name": "r²SCAN supercell at one k-point, searched from several starting structures in PBEsol, relaxed in VASP, given its energies by single points in our DFT code, corrected for its size, and set against HSE06's band edges, with the 4f electrons of Nd held in the core, as many as Nd³⁺ has", "program": "VASP 6.6.1 for the supercells' structures, with our DFT code for their energies, our DFT code for the band edges and the permittivity, and pydefect 0.10.1 for the correction", "known_error": "This sort of defect wasn't checked systematically, but donors' levels deeper than 0.1 eV were 0.4 eV from measured ones on average, and anion vacancies' 0.6 eV; any level at which the 4f shell of Nd gains or loses an electron is missing, and so is any charge that needs one; formation energies were 0.5 eV off for Schottky and Frenkel pairs, nearly all in halides, and a like calculation of neutral oxygen vacancies was 0.8 eV off. All those tests but the oxygen vacancies' had VASP's energies for the supercells, and not our DFT code's. The cells weren't relaxed again in our DFT code, which would usually change the energies only slightly. A capture's relaxation and emission peak are more sensitive to that."}, "notes": ["Charges from +1 to −3 were calculated, in a supercell of 80 atoms whose images lie 9.6 Å apart. There, at one mean-value k-point, away from Γ, VASP relaxed 19 defect structures with PBEsol, and then, with r²SCAN, the best at each charge that the defect held. A relaxation stops, often at its first step in the second functional, once it is predicted to gain under 4 meV more in the first or 8 meV in the second, and that gain is counted. One that runs out of steps may have up to 50 meV left. The size correction (after Kumagai and Oba) uses a static permittivity of 8 to 20 by axis.", "The 4f electrons of Nd are held in the core, so any band edge, level or trapping that they would bring is left out.", "The remaining notes are on the crystal's structure and ground state.", "The gap in r²SCAN is typically 20 to 30% too narrow, by our tests."], "caution": "Some of these results are doubtful; see the notes after them.", "structure": {"cell": {"a": 9.638, "c": 8.128}, "sites": [["Ba", "3a", 0, 0, 0], ["Mg", "9d", 0.5488, 0, 0], ["C", "3b", 0, 0, 0.5], ["C", "9e", 0.4496, 0, 0.5], ["O", "9e", 0.5854, 0, 0.5], ["O", "9e", 0.8659, 0, 0.5], ["O", "18f", 0.0121, 0.2164, 0.2007]], "relaxed_in": "r²SCAN", "starting_structure": "a calculated one from the Alexandria database"}, "values": {"host_band_gap_eV": 6.81, "stable_charges": [1, -1, -2, -3], "further_charges_may_be_stable": true, "transition_levels": [{"charges": "+1/-1", "above_valence_band_eV": 5.09, "below_conduction_band_eV": 1.72}, {"charges": "-1/-2", "above_valence_band_eV": 5.89, "below_conduction_band_eV": 0.92}, {"charges": "-2/-3", "above_valence_band_eV": 6.25, "below_conduction_band_eV": 0.56}], "formation_energy_with_fermi_level_at_valence_band_top_eV": {"+1": -3.2, "0": 1.97, "-1": 6.98, "-2": 12.87, "-3": 19.13}, "formation_energy_with_fermi_level_in_mid_gap_eV": 0.21, "growth_for_these_energies": {"favours_the_defect": "most", "chemical_potentials_from_elements_at_0_K_eV": {"Nd": -5.56, "Ba": -4.65}, "in_equilibrium_with": ["the phases into which the crystal would decompose, in its place", "elemental C", "solid BaCO₃ from the Materials Project", "solid Nd₂(CO₃)₃ (structure by analogy)", "solid Nd₂O₂(CO₃) from the Materials Project"]}, "unpaired_electrons_outside_4f_shells": {"+1": 0, "-1": 0, "-2": 1, "-3": 0}, "capture_of_a_carrier": {"charge_before": -1, "captures": "hole", "zero_phonon_line_eV": 5.01, "relaxation_energy_eV": null, "mean_phonon_energy_meV": null, "huang_rhys_factor": null, "classical_barrier_to_nonradiative_capture_eV": null, "emission_peak_if_radiative_eV": null, "emission_width_at_300_K_eV": null}}, "ground_state": {"method": "r²SCAN", "program": "our DFT code", "energy_above_hull_meV_per_atom": 36, "magnetic_order": "none"}, "notes_on_the_results": {"notes": ["Aligned by the mean electrostatic potential, HSE06's valence-band top lies 0.93 eV below r²SCAN's, and its conduction-band bottom 0.43 eV above r²SCAN's, whose gap is 5.46 eV with the supercell's settings. Unless it is said below, a deep level stays put while those edges move, so its depth changes by that edge's shift.", "The formation energies and levels are from single points in our DFT code with r²SCAN, at the same k-point, on the structures that VASP relaxed: the perfect cell's and the defect's at charges of +1, 0, −1, −2 and −3. The elements' energies are our DFT code's too, as the chemical potentials are. The structures, the spins, the orbitals that decide which states count and the relaxation that follows a capture are VASP's. So are r²SCAN's own gap and band edges above, and the energy by which the perfect crystal traps a carrier, which therefore compares only roughly with the energies here. Our DFT code holds the 4f electrons of Nd in the core too, with an f projector that was set by agreement with VASP.", "The level (+1/−1) takes more than one electron at once, but there the charge 0 lies 0.08 eV higher, so near that a negative U isn't shown.", "At a charge of +1, it has 6 O at 2.39 Å and 6 C at 3.06 Å, where Ba had 6 O at 2.60 Å and 6 C at 3.13 Å. At a charge of −1, it has 6 O at 2.32 to 2.61 Å and 5 C at 2.40 to 3.24 Å, where Ba had 6 O at 2.60 Å and 6 C at 3.13 Å (of which 1 C is now 3.36 Å away), and lies 0.4 Å off the site. At a charge of −2, with one unpaired electron and 45% of the atoms' spin on one C, it has 6 O at 2.30 to 2.66 Å and 4 C at 2.38 to 3.16 Å, where Ba had 6 O at 2.60 Å and 6 C at 3.13 Å (of which 2 C are now 3.34 to 3.45 Å away), and lies 0.5 Å off the site. At a charge of −3, it has 4 C at 2.41 to 3.13 Å and 6 O at 2.42 to 2.71 Å, where Ba had 6 O at 2.60 Å and 6 C at 3.13 Å (of which 2 C are now 3.41 Å away), and lies 0.5 Å off the site.", "These energies put the crystal 36 meV per atom above its competing phases of other formulas, so it is taken as level with them, which narrows the chemical potentials' range or fixes them.", "At a charge of −1 the defect can capture a hole from the valence-band top, which frees 5.01 eV. The energy that the atoms then give to phonons is too sensitive to the small forces that were left on the initial structure, so it isn't given, and nor is what follows from it. Any error in HSE06's gap passes into these energies. This capture is at the level (0/−1), 5.01 eV above the valence-band top and 1.80 eV below the conduction-band bottom. That isn't among the levels above, since the state at a charge of 0 misses being stable by 0.08 eV where it comes nearest. In that state, with one unpaired electron and 43% of the atoms' spin on one C, it has 6 O at 2.31 to 2.48 Å and 6 C at 2.66 to 3.21 Å, where Ba had 6 O at 2.60 Å and 6 C at 3.13 Å. Transitions within Nd's own d or f shells weren't calculated. The hole is taken from its band's edge, though by this method it first traps itself in this crystal, by 1.21 eV, which would lower the zero-phonon line by as much.", "O₂ is taken as no richer than at 1000 K and 1 bar, and all else is at 0 K. With the Fermi level less than 3.20 eV above the valence-band top, or less than 0.44 eV below the conduction-band bottom, its energy is below zero, so it would form until it had pushed the Fermi level back.", "The size correction reaches 1.9 eV, so the energy at a charge of −3 is less sure. By this method, the last electron at a charge of −2 and −3 is bound hardly more deeply, if at all, than one that traps itself in the perfect crystal, which gains 1.82 eV with its self-interaction avoided. So it may belong or pass to the host, and those charges may not be stable. This Nd has its usual valence at a charge of +1, so at −1, −2 and −3 the last electrons may be trapped on the host's atoms beside it. Only the nearest neighbours are listed, so longer bonds may be left out. HSE06 often makes so wide a gap too narrow, by a few tenths of an eV or, in the widest, by over 2 eV, so levels may lie further from one edge or both than is given, and one just inside the true gap may be missed. The edges' error also passes into the formation energies of charged states, and of those with a shallow or localised carrier."]}, "run_times": {"this_property": ["Our DFT code, r²SCAN single point (20 atoms, 54 k-points): 11 s on 4 vCPUs (AMD EPYC).", "Our DFT code, HSE06 single point with band energies (20 atoms, 3×3×3 k-mesh, bands at 4 k-points): 45 s on 16 vCPUs (AMD EPYC).", "Our DFT code, r²SCAN single point with band energies (20 atoms, 100 k-points, bands at 4 k-points): 13 s on 4 vCPUs (AMD EPYC).", "Our DFT code, r²SCAN DFPT Γ-point phonons, permittivity and Born charges with their ground state (20 atoms, 54 k-points, further k-points of its own for the field's response): 33 s on 16 vCPUs (AMD EPYC).", "pydefect, finite-size charge corrections, 21 runs: 2 to 3 s each on 4 vCPUs, summing to 46 s.", "Our DFT code, r²SCAN single point, 5 runs (80 atoms, 1 k-point): from 18 s (charged cell) to 30 s (spin-polarised) on 16 vCPUs (Intel Xeon), summing to 1.9 min.", "Our DFT code, r²SCAN single point (80 atoms, 1 k-point): 11 s on 4 vCPUs (Intel Xeon).", "Its runs, timed or not, include those on the perfect crystal, and any on an element, but not those behind its hull of competing phases."]}}